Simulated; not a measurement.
{"material": "amorphous Al₇₃Si₂₇ oxide", "family": "silicate glasses and oxynitrides", "design": {"base": "Al", "second": "Si", "second_percent": 27, "third": null, "third_percent": 0, "fourth": null, "fourth_percent": 0, "nitrogen": 0}, "nominal_atomic_percent": {"Al": 27.7, "O": 62.05, "Si": 10.25}, "method": "One cell of this glass, which learned potentials quenched from the melt and DFT then relaxed. One cell's values scatter about the glass's. Springs kept the hot anions from pairing. So fast a quench leaves more disorder than a real glass has, and the composition may really crystallise or unmix. VASP then calculated the cells in r²SCAN+rVV10 at one k-point, without spin. A cell counts as relaxed if no force is over 0.15 eV/Å. A learned potential proposes how the ions follow a strain or a field, and directions in which it slides are pinned. That can leave one cell's modulus a fifth too high. The moduli are Voigt's averages, an upper bound. Neighbours are counted within 1.32 times the cation's usual distance to its three nearest anions, and their means are over the cations. The mean bond length averages each kind of bond's median. The formation energy is from the elements' crystals and molecules, whose runs had their own cutoff and k-meshes, with no correction. The electrons' responses are plain r²SCAN's. The spectrum is of independent electrons on a finer mesh, with the empty bands raised by HSE06's shift. Tauc's line is fitted where α is 30,000 to 200,000 per cm, and no gap is given where it ends well below the cells' lowest transitions. The index is at 633 nm, from ε∞ in a finite field, with that spectrum's dispersion.", "check_against_measurements": {"summary": "Against measurements on dense films and bulk glasses of oxides and oxynitrides, this method's mean error, and its root-mean-square error in a change, were: density 1% low and 5% (45 cases); Young's modulus 18% low and 21% (29 cases); index 1% high and 3% (34 cases); dielectric constant κ 3% low and 37% (76 cases); Tauc gap 13% low and 23% (31 cases, and 1 with no value). Over amorphous materials of all sorts, they were 1% high and 2% for 50 bond lengths, and 1% high and 13% for 53 coordination numbers. No formation energy or thermal conductivity was compared.", "properties": {"density": {"bar": "met", "least_change_taken_as_resolved": "12%"}, "Young's modulus": {"bar": "missed, with an error in a change of 21% (23% among films), against a bar of 11% and 64% for predicting no change", "least_change_taken_as_resolved": "26%"}, "refractive index": {"bar": "missed, with an error in a change of 4.1% among films, against a bar of 3.5% and 19% for predicting no change", "least_change_taken_as_resolved": "7%"}, "dielectric constant κ": {"bar": "missed, with an error in a change of 37% (45% among films), against a bar of 15% and 90% for predicting no change", "least_change_taken_as_resolved": "57%"}, "Tauc gap": {"bar": "missed, with an error in a change of 23%, against a bar of 9% and 39% for predicting no change", "least_change_taken_as_resolved": "26%"}, "mean bond length": {"bar": "missed, with an error in a change of 2.7% among films, against a bar of 2% and 22% for predicting no change", "least_change_taken_as_resolved": "4%"}, "mean coordination number": {"bar": "missed, with an error in a change of 13% (15% among films), against a bar of 10% and 69% for predicting no change", "least_change_taken_as_resolved": "17%"}}}, "atoms_in_the_cell": {"Al": 28, "O": 62, "Si": 10}, "density_g_per_cm3": 2.99, "youngs_modulus_gpa": 129.682, "mean_coordination": 4.395, "mean_bond_length_angstrom": 1.768, "formation_energy_ev_per_atom": -3.129, "bulk_modulus_gpa": 88.655, "shear_modulus_gpa": 51.616, "failures": [], "structure_from_the_learned_potential": {"cubic_cell_side_angstrom": 10.428, "positions_angstrom": {"Al": [[1.401, 2.141, 5.399], [3.198, 4.572, 4.956], [7.792, 5.544, 4.911], [3.465, 8.058, 1.343], [10.378, 9.901, 4.329], [5.023, 1.243, 8.593], [6.449, 3.743, 10.302], [1.779, 0.258, 2.574], [4.126, 2.28, 0.656], [4.242, 1.765, 3.929], [7.259, 5.716, 1.864], [7.896, 3.154, 7.417], [2.226, 0.194, 10.244], [7.279, 5.712, 8.157], [0.268, 4.81, 5.547], [1.746, 4.212, 8.356], [4.203, 8.718, 8.619], [10.166, 5.333, 2.587], [5.473, 4.045, 2.961], [1.289, 3.107, 0.574], [10.395, 8.953, 9.303], [7.154, 9.251, 7.752], [1.279, 7.312, 4.128], [2.758, 4.851, 1.978], [9.479, 4.787, 10.049], [0.396, 8.358, 1.414], [2.238, 6.539, 9.951], [0.346, 1.582, 8.332]], "O": [[5.267, 2.651, 9.707], [10.147, 8.378, 7.737], [9.881, 3.105, 0.355], [8.237, 10.001, 8.952], [5.419, 0.904, 4.963], [0.41, 6.979, 2.545], [7.742, 4.106, 9.116], [7.105, 9.309, 3.386], [4.13, 5.121, 6.293], [7.665, 7.455, 7.625], [0.315, 8.391, 5.031], [9.094, 0.535, 4.739], [2.723, 6.417, 1.259], [1.532, 2.634, 9.165], [7.613, 4.797, 6.612], [3.898, 4.877, 3.3], [8.979, 6.136, 8.983], [0.26, 9.67, 2.591], [0.961, 7.743, 10.149], [5.887, 4.81, 1.18], [7.207, 7.37, 1.615], [3.87, 0.797, 10.139], [8.915, 5.298, 1.289], [2.953, 5.55, 8.572], [9.087, 2.498, 2.873], [3.497, 0.175, 3.377], [6.827, 9.782, 0.792], [5.573, 9.875, 8.435], [0.595, 0.174, 9.418], [7.329, 7.189, 4.947], [3.04, 3.687, 0.666], [2.716, 9.706, 8.406], [7.761, 2.592, 5.287], [1.788, 1.443, 1.208], [9.997, 5.985, 6.642], [1.669, 5.613, 4.676], [4.412, 7.51, 7.413], [3.811, 1.389, 7.34], [1.073, 4.256, 2.11], [9.019, 0.777, 0.845], [6.343, 2.194, 7.24], [9.367, 8.777, 0.373], [1.462, 3.909, 6.654], [5.385, 3.276, 4.66], [5.607, 5.49, 8.56], [3.682, 7.804, 9.996], [4.907, 8.573, 2.046], [2.214, 9.378, 1.184], [1.175, 0.834, 4.19], [10.291, 2.991, 5.088], [0.86, 5.024, 9.744], [2.882, 2.782, 4.678], [5.081, 8.582, 4.774], [1.305, 1.039, 6.869], [7.187, 9.581, 6.084], [7.327, 2.74, 0.991], [9.45, 5.24, 4.218], [3.003, 9.737, 5.785], [4.753, 2.44, 2.324], [2.758, 8.148, 3.611], [6.935, 4.978, 3.442], [9.37, 2.382, 7.803]], "Si": [[9.075, 2.08, 4.439], [9.334, 7.037, 7.619], [3.694, 9.251, 4.384], [6.712, 8.675, 4.851], [6.178, 2.16, 5.575], [4.328, 5.93, 7.647], [2.749, 0.225, 7.07], [6.484, 8.735, 2.001], [8.79, 2.282, 1.297], [8.271, 9.981, 0.147]]}}, "structure_relaxed_by_dft": {"cubic_cell_side_angstrom": 10.404, "positions_angstrom": {"Al": [[1.402, 2.149, 5.403], [3.207, 4.558, 4.942], [7.781, 5.535, 4.897], [3.445, 8.037, 1.365], [10.36, 9.876, 4.33], [5.014, 1.249, 8.564], [6.42, 3.758, 10.255], [1.763, 0.262, 2.572], [4.118, 2.274, 0.647], [4.232, 1.76, 3.913], [7.239, 5.712, 1.854], [7.883, 3.151, 7.384], [2.221, 0.182, 10.224], [7.267, 5.705, 8.138], [0.275, 4.79, 5.537], [1.741, 4.199, 8.337], [4.203, 8.698, 8.612], [10.134, 5.314, 2.577], [5.467, 4.035, 2.946], [1.28, 3.095, 0.572], [10.366, 8.933, 9.279], [7.14, 9.236, 7.738], [1.278, 7.285, 4.12], [2.745, 4.837, 1.978], [9.45, 4.775, 10.017], [0.395, 8.335, 1.414], [2.236, 6.525, 9.927], [0.346, 1.571, 8.315]], "O": [[5.242, 2.657, 9.67], [10.13, 8.373, 7.707], [9.854, 3.1, 0.35], [8.231, 9.978, 8.931], [5.404, 0.886, 4.945], [0.408, 6.954, 2.542], [7.736, 4.106, 9.09], [7.096, 9.31, 3.376], [4.139, 5.099, 6.283], [7.641, 7.448, 7.605], [0.324, 8.365, 5.028], [9.07, 0.528, 4.73], [2.713, 6.398, 1.259], [1.531, 2.623, 9.145], [7.591, 4.796, 6.587], [3.895, 4.868, 3.289], [8.958, 6.138, 8.965], [0.254, 9.643, 2.595], [0.956, 7.726, 10.12], [5.865, 4.811, 1.17], [7.18, 7.367, 1.606], [3.861, 0.793, 10.114], [8.888, 5.285, 1.282], [2.944, 5.538, 8.551], [9.042, 2.509, 2.869], [3.481, 0.174, 3.366], [6.799, 9.78, 0.782], [5.567, 9.857, 8.422], [0.596, 0.173, 9.402], [7.336, 7.184, 4.928], [3.03, 3.679, 0.664], [2.709, 9.67, 8.39], [7.745, 2.583, 5.3], [1.774, 1.441, 1.207], [9.997, 5.954, 6.645], [1.679, 5.593, 4.667], [4.42, 7.49, 7.407], [3.796, 1.378, 7.315], [1.064, 4.24, 2.105], [9.001, 0.774, 0.864], [6.322, 2.183, 7.235], [9.344, 8.757, 0.38], [1.472, 3.875, 6.635], [5.376, 3.259, 4.643], [5.6, 5.463, 8.563], [3.684, 7.788, 9.99], [4.884, 8.58, 2.056], [2.2, 9.355, 1.187], [1.171, 0.84, 4.189], [10.266, 2.988, 5.078], [0.853, 5.011, 9.718], [2.878, 2.777, 4.659], [5.075, 8.543, 4.76], [1.295, 1.023, 6.852], [7.171, 9.574, 6.074], [7.291, 2.738, 0.962], [9.435, 5.229, 4.212], [2.998, 9.692, 5.767], [4.747, 2.432, 2.311], [2.756, 8.114, 3.58], [6.923, 4.968, 3.432], [9.351, 2.378, 7.789]], "Si": [[9.052, 2.075, 4.432], [9.318, 7.029, 7.594], [3.692, 9.222, 4.359], [6.706, 8.664, 4.838], [6.16, 2.142, 5.568], [4.324, 5.909, 7.64], [2.737, 0.207, 7.047], [6.461, 8.735, 1.995], [8.755, 2.286, 1.291], [8.253, 9.964, 0.152]]}}, "run_times": ["melt and quench on the learned potential PET-MAD-S 1.6 (with VASP's single points, to correct its pressure), 6 runs (100 to 103 atoms): 4,038 to 7,303 s each on 4 vCPUs (AMD EPYC, Intel Xeon).", "r²SCAN+rVV10 relaxation in VASP, 6 runs (100 to 103 atoms): 165 to 391 s each on 16 vCPUs (AMD EPYC, Intel Xeon).", "r²SCAN response to a field in VASP, 4 runs (100 to 103 atoms): 762 to 1,053 s each on 16 vCPUs (AMD EPYC).", "r²SCAN response to a field in VASP (again, by damped steps, as the Born charges had missed their sum rule) (100 atoms): 676 s on 16 vCPUs (Intel Xeon).", "r²SCAN+rVV10 force constants in VASP, 4 runs (100 to 103 atoms): 346 to 678 s each on 16 vCPUs (AMD EPYC, Intel Xeon).", "r²SCAN+rVV10 elastic constants in VASP, 6 runs (100 to 103 atoms): 517 to 899 s each on 16 vCPUs (AMD EPYC, Intel Xeon).", "HSE06 levels in VASP, 4 runs (100 to 103 atoms): 101 to 207 s each on 16 vCPUs (AMD EPYC, Intel Xeon).", "r²SCAN optical spectrum in VASP, 4 runs (100 to 103 atoms): 263 to 502 s each on 16 vCPUs (AMD EPYC, Intel Xeon)."]}